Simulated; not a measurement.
{"material": "amorphous SiO₂/largely crystalline HfO₂ with an oxide layer of 75% Nb and 25% Ta", "family": "dipole layers between amorphous silica and largely crystalline hafnia", "design": {"dopant": "Ta", "codopant": "Nb", "share": 75}, "added_cations_1e14_per_cm2": {"Nb": 5.44, "Ta": 1.81}, "method": "Learned potentials made this structure. NEP89 quenched the two films, and PET-MAD relaxed them, and then, with every mass set to 25 u, melted the middle of the stack at 5000 K, held it at 3200 K for 4.5 ps, cooled it to 1400 K in 9 ps and then to 100 K, and relaxed it. r²SCAN at 500 eV (PAW, Γ point, dipole correction) then relaxed it for up to 12 steps, towards 0.12 eV/Å. Atoms tagged 0 stayed where the potentials put them, and those tagged 2 moved as one body. The undoped stacks' and crystalline oxides' values were calculated beforehand in the DFT code, with the same PAW files. A threshold shift is the vacuum step of a blank, which is the same stack with a layer of HfO₂, less this stack's.", "check_against_measurements": "This method missed its check: for six elements, differences between mean shifts were 0.32 V off, where 0.25 was allowed and predicting no change gives 0.44. That supports a large change's direction, and not its size. The other quantities are unchecked. No measured shift was compared for Nb.", "limits": "There is no silicon channel, gate metal or fixed charge, and the layer was put at the interface by hand. The potentials have no explicit long-range electrostatics. PET-MAD's energies favour large dipoles more than r²SCAN's do, so it probably exaggerates differences between layers. The slab's free faces can set its gap. The melt's height is fixed by an assumed volume for each oxide, which the added thickness mostly repeats.", "note": "This is one small glass. Its step scatters from glass to glass by 0.6 to 1.2 V, depending on the layer, so only the mean of many is a prediction. A state's shares are as the DFT code divides it among the atoms, and another division would give other shares.", "zero_of_the_shifts": "The blank only adds HfO₂ to HfO₂, which should shift nothing, yet its vacuum step lies 0.26 ± 0.05 V from that of the stack with no layer, for an unknown cause. So the zero of these shifts is unsure by about that much, and those from the blank were mostly more negative than the measured ones.", "threshold_shift_of_all_cells_V": {"mean": -0.292, "standard_error": 0.065, "cells": 128, "mean_from_the_stack_with_no_layer": -0.027}, "r2SCAN": {"vacuum_step_hafnia_less_silica_eV": -1.112, "slab_gap_eV": 3.199, "highest_filled_state_shares": {"O": 0.95, "Si": 0.0, "Hf": 0.05, "Nb": 0.0, "Ta": 0.0}, "lowest_empty_state_shares": {"O": 0.33, "Si": 0.01, "Hf": 0.04, "Nb": 0.62, "Ta": 0.0}, "threshold_shift_V": -0.71, "largest_force_left_eV_per_angstrom": 0.085, "dopants": {"Nb": {"effective_coordination_number": 4.75, "oxygen_bond_angstrom": 1.928, "share_of_its_oxygens_on_Si": 0.27, "share_of_its_oxygens_on_Hf": 0.73}, "Ta": {"effective_coordination_number": 5.17, "oxygen_bond_angstrom": 1.95, "share_of_its_oxygens_on_Si": 0.25, "share_of_its_oxygens_on_Hf": 0.67}}, "Si_O_Si_bridges": 42, "oxygens_on_one_Si": 12, "O_O_bonds": 0}, "structure_from_the_learned_potentials": {"cell_angstrom": [10.5, 10.5, 30.0], "elements": "O O Si O O O O O O Si Si Si Si O O Si O Si O O O Si Si O O Si O O Si O O O O Si O Si Si O O Si O O O O O O O O Si O O O Si O O O O Si Si Si Si O Si Si O O O O O Si O O Hf O O Hf O Hf Hf O O O Hf Hf O O Hf O Hf O Hf O O O Hf O Hf O O O O O Hf O O O O O O O O O O O O O O O O Hf O O Hf Hf O O O Hf O O Hf Hf O O O Hf O O Hf Hf O Hf Hf Hf O O O Nb Nb O O Nb O O O O O Ta Nb O O Nb Nb O O O O Ta O O O O", "tags": "1100100101001000111011101110101010011110011010010110010101100001001110102121212121212111222222121111122122221112111121111112112222112222122121221111111111111111111111111111", "positions_angstrom": [[9.077, 4.02, 11.991], [4.401, 8.464, 10.068], [0.344, 5.976, 6.37], [9.718, 9.804, 5.558], [4.039, 3.766, 10.564], [4.152, 6.838, 8.056], [7.251, 0.693, 5.442], [8.233, 6.362, 12.141], [0.529, 8.757, 7.677], [5.712, 9.702, 13.716], [0.458, 9.596, 9.049], [3.5, 6.407, 6.629], [4.859, 4.462, 11.786], [6.832, 5.11, 6.92], [0.654, 3.058, 8.101], [5.507, 4.121, 6.788], [7.232, 10.21, 9.895], [8.199, 9.054, 10.503], [7.918, 5.431, 9.386], [6.113, 8.684, 8.062], [1.619, 1.849, 10.569], [4.664, 2.658, 9.535], [7.369, 6.177, 10.745], [4.323, 5.068, 6.173], [10.203, 1.83, 12.897], [2.658, 0.613, 10.238], [3.754, 5.083, 12.795], [5.189, 3.599, 8.296], [0.498, 2.07, 9.399], [5.562, 2.706, 5.916], [5.922, 5.55, 11.18], [8.28, 10.356, 7.646], [8.516, 9.226, 12.06], [6.818, 10.139, 8.329], [4.544, 0.043, 5.526], [2.976, 3.82, 16.502], [2.499, 4.95, 13.807], [5.087, 8.747, 12.582], [9.681, 9.062, 9.839], [5.759, 1.071, 6.079], [3.595, 9.379, 7.677], [2.683, 8.024, 12.125], [3.614, 1.447, 9.17], [9.48, 6.137, 7.299], [2.765, 3.757, 14.903], [8.721, 3.647, 7.65], [3.735, 7.748, 5.667], [1.87, 9.668, 9.908], [0.486, 8.895, 6.043], [9.628, 2.276, 10.215], [7.332, 7.719, 10.256], [1.92, 6.02, 6.847], [4.563, 8.34, 8.481], [7.812, 1.729, 12.035], [1.916, 9.595, 5.598], [5.788, 1.895, 10.45], [0.292, 7.362, 5.473], [3.869, 8.923, 11.523], [6.216, 1.866, 12.029], [8.717, 0.44, 6.174], [3.476, 9.358, 6.048], [0.119, 4.393, 5.891], [10.071, 3.192, 6.885], [9.208, 2.431, 11.766], [9.642, 1.796, 6.173], [0.574, 0.648, 8.673], [3.574, 0.047, 11.447], [1.666, 3.228, 17.386], [5.686, 3.3, 12.596], [8.234, 5.179, 7.787], [8.728, 0.715, 15.356], [5.866, 0.78, 7.676], [6.731, 6.098, 23.031], [4.164, 2.905, 17.105], [4.982, 7.212, 22.74], [1.418, 9.971, 17.064], [6.73, 4.725, 24.503], [4.952, 5.035, 20.409], [1.484, 3.435, 24.131], [4.854, 9.734, 15.112], [3.233, 4.726, 24.502], [5.415, 6.176, 18.812], [8.482, 8.685, 24.127], [3.252, 1.905, 18.831], [1.485, 9.94, 22.544], [0.158, 8.605, 20.462], [8.408, 1.671, 20.187], [10.162, 0.76, 20.973], [3.231, 6.098, 23.028], [3.232, 9.975, 24.503], [10.232, 0.852, 23.027], [10.232, 4.728, 24.504], [3.232, 2.285, 24.558], [6.732, 7.535, 24.556], [1.594, 7.11, 20.18], [1.484, 4.689, 22.547], [6.25, 2.829, 17.996], [10.344, 5.997, 20.869], [3.148, 5.4, 16.856], [6.762, 0.83, 20.977], [9.423, 4.145, 14.866], [8.48, 4.69, 22.548], [8.482, 3.434, 24.131], [9.38, 4.837, 18.278], [10.232, 2.286, 24.555], [3.231, 7.534, 24.553], [4.982, 1.963, 22.74], [10.232, 7.538, 24.555], [10.434, 7.041, 13.018], [6.258, 1.167, 16.652], [1.696, 8.094, 18.164], [8.48, 9.939, 22.543], [1.893, 8.51, 15.69], [0.164, 6.187, 16.35], [7.396, 6.779, 17.025], [3.251, 0.793, 20.788], [8.482, 7.214, 22.739], [4.688, 3.339, 19.463], [6.753, 5.766, 21.001], [4.822, 9.824, 20.322], [3.245, 6.032, 20.871], [9.848, 3.327, 20.202], [8.58, 8.86, 20.613], [6.732, 0.849, 23.03], [0.987, 0.874, 15.623], [7.273, 3.461, 19.774], [10.231, 9.978, 24.497], [1.483, 8.685, 24.127], [4.982, 9.936, 22.546], [1.484, 1.966, 22.74], [8.56, 5.093, 20.223], [1.398, 10.246, 20.503], [4.983, 4.687, 22.545], [6.733, 2.285, 24.556], [6.733, 9.976, 24.502], [4.983, 8.682, 24.129], [5.042, 0.794, 18.875], [8.482, 1.966, 22.739], [3.232, 0.849, 23.031], [1.463, 8.136, 13.645], [1.482, 7.215, 22.738], [8.568, 5.261, 16.448], [10.231, 6.1, 23.031], [4.983, 3.434, 24.129], [8.27, 7.176, 19.464], [8.497, 6.395, 14.614], [6.987, 9.308, 17.237], [8.328, 0.183, 17.099], [0.723, 3.963, 18.989], [1.228, 10.088, 13.246], [8.194, 1.839, 18.117], [1.794, 6.759, 16.702], [2.06, 3.179, 19.946], [7.051, 8.9, 14.193], [1.479, 0.685, 18.75], [2.314, 6.385, 14.584], [7.004, 4.092, 16.791], [8.583, 7.996, 13.552], [5.088, 10.231, 16.937], [9.941, 9.791, 17.249], [2.931, 8.774, 20.425], [9.701, 5.146, 13.354], [10.41, 0.489, 14.214], [9.856, 9.018, 14.48], [3.304, 0.343, 17.111], [1.063, 4.668, 13.1], [5.8, 0.685, 13.069], [6.564, 7.589, 18.464], [8.494, 10.238, 19.297], [6.481, 8.643, 20.319], [4.864, 8.787, 18.311], [1.442, 5.684, 18.735]]}, "structure_after_r2SCAN": {"cell_angstrom": [10.5, 10.5, 30.0], "elements": "O O Si O O O O O O Si Si Si Si O O Si O Si O O O Si Si O O Si O O Si O O O O Si O Si Si O O Si O O O O O O O O Si O O O Si O O O O Si Si Si Si O Si Si O O O O O Si O O Hf O O Hf O Hf Hf O O O Hf Hf O O Hf O Hf O Hf O O O Hf O Hf O O O O O Hf O O O O O O O O O O O O O O O O Hf O O Hf Hf O O O Hf O O Hf Hf O O O Hf O O Hf Hf O Hf Hf Hf O O O Nb Nb O O Nb O O O O O Ta Nb O O Nb Nb O O O O Ta O O O O", "tags": "1100100101001000111011101110101010011110011010010110010101100001001110102121212121212111222222121111122122221112111121111112112222112222122121221111111111111111111111111111", "positions_angstrom": [[9.167, 4.213, 11.949], [4.451, 8.482, 10.078], [0.344, 5.976, 6.37], [9.718, 9.804, 5.558], [4.059, 3.851, 10.57], [4.152, 6.838, 8.056], [7.251, 0.693, 5.442], [8.318, 6.518, 12.118], [0.529, 8.757, 7.677], [5.801, 9.855, 13.735], [0.458, 9.596, 9.049], [3.5, 6.407, 6.629], [4.898, 4.575, 11.765], [6.832, 5.11, 6.92], [0.654, 3.058, 8.101], [5.507, 4.121, 6.788], [7.224, 10.266, 9.887], [8.198, 9.113, 10.478], [7.964, 5.473, 9.385], [6.113, 8.684, 8.062], [1.628, 1.858, 10.561], [4.662, 2.714, 9.557], [7.439, 6.25, 10.739], [4.323, 5.068, 6.173], [10.304, 2.065, 12.835], [2.674, 0.636, 10.221], [3.837, 5.306, 12.736], [5.189, 3.599, 8.296], [0.51, 2.076, 9.394], [5.562, 2.706, 5.916], [6.004, 5.612, 11.169], [8.28, 10.356, 7.646], [8.515, 9.376, 12.018], [6.818, 10.139, 8.329], [4.544, 0.043, 5.526], [3.233, 4.237, 16.468], [2.6, 5.232, 13.77], [5.13, 8.87, 12.646], [9.682, 9.068, 9.833], [5.759, 1.071, 6.079], [3.595, 9.379, 7.677], [2.737, 8.14, 12.118], [3.626, 1.501, 9.17], [9.48, 6.137, 7.299], [2.907, 4.084, 14.897], [8.721, 3.647, 7.65], [3.735, 7.748, 5.667], [1.878, 9.688, 9.904], [0.486, 8.895, 6.043], [9.648, 2.358, 10.196], [7.343, 7.78, 10.228], [1.92, 6.02, 6.847], [4.563, 8.34, 8.481], [7.862, 1.943, 12.042], [1.916, 9.595, 5.598], [5.815, 1.988, 10.461], [0.292, 7.362, 5.473], [3.952, 8.998, 11.528], [6.262, 2.01, 12.03], [8.717, 0.44, 6.174], [3.476, 9.358, 6.048], [0.119, 4.393, 5.891], [10.071, 3.192, 6.885], [9.258, 2.624, 11.736], [9.642, 1.796, 6.173], [0.574, 0.648, 8.673], [3.641, 0.106, 11.4], [1.965, 3.676, 17.427], [5.679, 3.414, 12.611], [8.234, 5.179, 7.787], [8.956, 1.036, 15.297], [5.866, 0.78, 7.676], [7.052, 6.617, 22.975], [4.448, 3.343, 17.047], [5.303, 7.73, 22.684], [1.728, 10.399, 16.986], [7.051, 5.244, 24.447], [5.259, 5.529, 20.351], [1.805, 3.953, 24.075], [5.034, 10.007, 15.172], [3.554, 5.244, 24.446], [5.702, 6.679, 18.763], [8.803, 9.204, 24.071], [3.513, 2.398, 18.793], [1.806, 10.459, 22.488], [0.476, 9.083, 20.416], [8.72, 2.158, 20.123], [10.478, 1.249, 20.916], [3.552, 6.617, 22.972], [3.552, 10.494, 24.447], [10.553, 1.37, 22.971], [10.553, 5.247, 24.448], [3.553, 2.803, 24.502], [7.053, 8.053, 24.5], [1.921, 7.604, 20.095], [1.804, 5.208, 22.491], [6.509, 3.266, 17.959], [10.677, 6.455, 20.79], [3.417, 5.823, 16.768], [7.074, 1.344, 20.913], [9.652, 4.442, 14.878], [8.801, 5.208, 22.492], [8.803, 3.953, 24.074], [9.671, 5.269, 18.257], [10.553, 2.805, 24.499], [3.552, 8.053, 24.497], [5.303, 2.482, 22.684], [10.553, 8.056, 24.499], [10.508, 7.265, 12.994], [6.545, 1.594, 16.603], [2.014, 8.546, 18.094], [8.801, 10.458, 22.487], [2.09, 8.877, 15.61], [0.375, 6.616, 16.341], [7.734, 7.218, 17.032], [3.557, 1.289, 20.737], [8.802, 7.733, 22.683], [4.947, 3.842, 19.402], [7.055, 6.269, 20.947], [5.133, 10.316, 20.274], [3.566, 6.535, 20.811], [10.12, 3.808, 20.21], [8.904, 9.347, 20.588], [7.053, 1.368, 22.974], [1.254, 1.227, 15.497], [7.56, 3.948, 19.713], [10.552, 10.496, 24.44], [1.804, 9.203, 24.071], [5.303, 10.455, 22.49], [1.804, 2.485, 22.684], [8.849, 5.578, 20.184], [1.704, 10.733, 20.448], [5.304, 5.206, 22.489], [7.054, 2.803, 24.5], [7.054, 10.494, 24.446], [5.304, 9.201, 24.073], [5.322, 1.287, 18.82], [8.803, 2.484, 22.683], [3.553, 1.368, 22.975], [1.53, 8.384, 13.622], [1.803, 7.733, 22.682], [8.828, 5.647, 16.429], [10.552, 6.619, 22.975], [5.304, 3.952, 24.073], [8.592, 7.662, 19.445], [8.603, 6.615, 14.567], [7.283, 9.752, 17.212], [8.625, 0.618, 17.078], [1.007, 4.454, 19.019], [1.356, 10.327, 13.142], [8.492, 2.302, 18.054], [2.027, 7.159, 16.66], [2.307, 3.612, 19.965], [7.152, 9.081, 14.204], [1.769, 1.126, 18.683], [2.421, 6.674, 14.534], [7.232, 4.54, 16.763], [8.698, 8.232, 13.536], [5.363, 10.686, 16.926], [10.251, 10.238, 17.207], [3.245, 9.273, 20.368], [9.809, 5.367, 13.306], [10.612, 0.772, 14.158], [9.988, 9.297, 14.408], [3.582, 0.806, 17.052], [1.174, 4.921, 13.057], [5.882, 0.807, 13.04], [6.894, 8.065, 18.443], [8.811, 10.71, 19.254], [6.809, 9.144, 20.292], [5.175, 9.275, 18.316], [1.768, 6.154, 18.67]]}, "run_times": ["melt and quench of 2 cells with the learned potential PET-MAD, 64 runs (172 atoms): 2,526 to 6,703 s each on 4 vCPUs (AMD EPYC, Intel Xeon).", "r²SCAN relaxation, 128 runs (172 atoms): 105 to 1,336 s each on 16 vCPUs (AMD EPYC, Intel Xeon).", "HSE06 single point, 4 runs (172 atoms): 536 to 884 s each on 16 vCPUs (AMD EPYC)."]}